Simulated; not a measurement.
{"formula": "La2FeSn2", "space_group": "C2/m", "property": "electric field gradients and quadrupole couplings", "method": {"name": "r²SCAN", "program": "dft", "known_error": "In our tests on 74 crystals, none a known magnet or with a U, 83 quadrupole couplings lay typically 10% from the measured ones, but small ones can be far off, and in four salts with nearly degenerate d orbitals Fe's Mössbauer splittings were mostly 1.6 to 3 times too large."}, "notes": ["The gradients are for atoms at rest. Vzz is the tensor's principal value of largest size. A coupling is the size of eQVzz/h, for the isotope's tabulated quadrupole moment Q (Stone, IAEA, INDC(NDS)-0833, 2021). A site's number counts its element's sites in the structure's order.", "Spin–orbit coupling is left out, which can move the gradients at and beside Sn. In our tests it moved some heavy elements' by next to nothing, and Bi's in Bi₂Se₃ by over half.", "The gradients are those of the magnetic state, whose order, uneven filling of the orbitals or slight distortion can give a site a gradient or an asymmetry that the structure's symmetry forbids. Where it makes a site's atoms differ, the largest is given. An NQR line leaves out the hyperfine field of that order, which would split it.", "The remaining notes are on the crystal's structure and ground state.", "r²SCAN puts the magnetic metals Cr, Fe and Co too low in energy beside many of their compounds, so one that has been made can seem unstable, most of all where that element is among its competing phases.", "r²SCAN can give a metal moments that are too large, or that the real one lacks, and can choose the wrong order."], "caution": "Some of these results are doubtful; see the notes after them.", "values": {"sites": {"La1": {"Vzz_1e21_V_per_m2": 2.98, "asymmetry": 0.83, "Vzz_axis": "towards a neighbouring Fe", "isotope": "139La", "quadrupole_coupling_size_MHz": 14.8, "highest_NQR_line_MHz": 2.94}, "La2": {"Vzz_1e21_V_per_m2": -3.4, "asymmetry": 0.99, "isotope": "139La", "quadrupole_coupling_size_MHz": 16.9, "highest_NQR_line_MHz": 3.24}, "Fe": {"Vzz_1e21_V_per_m2": 2.31, "asymmetry": 0.32}, "Sn1": {"Vzz_1e21_V_per_m2": 15.4, "asymmetry": 0.29}, "Sn2": {"Vzz_1e21_V_per_m2": 16.3, "asymmetry": 0.42}}}, "structure": {"cell": {"a": 11.818, "b": 4.696, "c": 11.425, "beta": 118.77}, "sites": [["La", "4i", 0.0022, 0, 0.1684], ["La", "4i", 0.1865, 0, 0.6024], ["Fe", "4i", 0.2796, 0, 0.1333], ["Sn", "4i", 0.3424, 0, 0.9311], ["Sn", "4i", 0.4915, 0, 0.6293]], "relaxed_in": "r²SCAN", "starting_structure": "a guess, made by putting other elements into a structure that a learned potential had relaxed, and scaling its cell"}, "ground_state": {"method": "r²SCAN", "program": "dft", "energy_above_hull_meV_per_atom": 146, "magnetic_order": "antiferromagnetic"}, "notes_on_the_results": {"notes": ["At Fe, Sn1 and Sn2, a coarser mesh of k-points may change the gradient by up to a quarter, or by 0.04 × 10²¹ V/m² where it is small.", "Where the asymmetry is near 1, Vzz's sign and axis say little.", "The remaining notes are on the crystal's structure and ground state.", "Against the structure on which the magnetic orders were first compared, the lowest one's relaxation strains the crystal by up to 1.1% and shifts atoms by up to 0.09 Å."]}, "run_times": {"this_property": ["r²SCAN single point with electric field gradients, 2 runs (20 atoms, spin-polarised): 1.9 min (192 k-points) and 2.5 min (405 k-points) on 16 vCPUs (AMD EPYC)."]}}